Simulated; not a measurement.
{"formula": "YRu6As4", "space_group": "P-6m2", "property": "relaxed structure and formation energy", "method": {"name": "r²SCAN", "program": "dft", "known_error": "On compounds other than oxides and halides in our tests, it missed measured formation enthalpies by 0.06 eV per atom and volumes by 1.6% on average. Its competing phases and elements may have used any of our builds. Put on one zero, their energies agreed within 0.13 meV per atom in nine of ten, but about one magnetic run in fifty ended in another state."}, "notes": ["A learned potential took the relaxation's first steps, and DFT finished it. No distortion of lower symmetry was looked for, except any that an order of spins or orbitals brings, so the crystal may be unstable against one.", "The hull is built from a list of measured and predicted phases of these elements, in the same method. Most of those were relaxed by a learned potential and then loosely by DFT, which in a few left the potential's cell as it was.", "In our tests the cohesive energies of 22 transition metals missed by 0.4 eV per atom on average, and a compound carries its elements' errors in proportion.", "The states at the Fermi level are averaged over about 0.1 eV.", "A label such as Ru1 counts that element's sites, in the structure's order.", "The formation energy is relative to hcp Y (ferromagnetic in r²SCAN, unlike the real metal; the moments lower that metal by about 40 meV per Y atom), hcp Ru and black As (not its usual form).", "Our list of phases has no other structure of this formula, so none was compared."], "values": {"formation_energy_eV_per_atom": -0.496, "energy_above_hull_meV_per_atom": 19, "cohesive_energy_eV_per_atom": 5.35, "band_gap_eV": 0.0, "states_at_fermi_level_per_eV_per_atom": 0.43, "unenhanced_sommerfeld_coefficient_mJ_per_K2_per_mol_of_atoms": 1.02, "density_g_per_cm3": 9.81, "volume_Å3_per_atom": 15.32, "magnetic_order": "none", "dimensions_of_bonding": 3, "is_polar": false, "nearest_neighbours_Å": {"Ru–As": 2.41, "Y–As": 3.02}, "neighbours": {"Y": "6 As at 3.02 Å and 6 Ru at 3.13 Å [YAs₆ trigonal prism]", "Ru1": "5 As (1 at 2.50 and 4 at 2.56 Å) and 6 Ru (2 at 2.80 and 4 at 2.92 Å)", "Ru2": "4 As (2 at 2.41 and 2 at 2.52 Å), 6 Ru (2 at 2.83 and 4 at 2.92 Å) and 2 Y at 3.13 Å [RuAs₄ tetrahedron, angles 99 to 114°]", "As1": "9 Ru (3 at 2.50 and 6 at 2.52 Å)", "As2": "6 Ru (2 at 2.41 and 4 at 2.56 Å) and 2 Y at 3.02 Å"}, "shortest_distances_of_other_pairs_Å": {"Y–Y": 3.83}, "lowest_mixture_of_other_formulas": [{"formula": "RuAs2", "space_group": "Pnnm", "share_of_atoms": 0.409, "formation_energy_eV_per_atom": -0.451, "structure_is_from": "the Materials Project"}, {"formula": "Ru", "share_of_atoms": 0.409}, {"formula": "YAs", "space_group": "Fm-3m", "share_of_atoms": 0.182, "formation_energy_eV_per_atom": -1.816, "structure_is_from": "the Materials Project"}], "energy_above_that_mixture_meV_per_atom": 19}, "structure": {"cell": {"a": 7.126, "c": 3.831}, "sites": [["Y", "1a", 0, 0, 0], ["Ru", "3j", 0.5358, 0.4642, 0], ["Ru", "3k", 0.2008, 0.7992, 0.5], ["As", "1c", "1/3", "2/3", 0], ["As", "3k", 0.8109, 0.1891, 0.5]], "relaxed_in": "r²SCAN", "before_relaxation": {"source": "a calculated one from the Alexandria database", "space_group": "P-6m2", "cell": {"a": 7.175, "c": 3.866}, "sites": [["Y", "1a", 0, 0, 0], ["Ru", "3j", 0.5357, 0.4643, 0], ["Ru", "3k", 0.2005, 0.7995, 0.5], ["As", "1c", "1/3", "2/3", 0], ["As", "3k", 0.81, 0.19, 0.5]]}}, "notes_on_the_results": {"notes": ["Through its 6 As, Y shares faces with 2 Y, edges with 12 Ru, and corners with 12 Ru. Through its 5 As, Ru1 shares edges with 2 Y and 8 Ru, and corners with 4 Y and 12 Ru (Ru–As–Ru 120 to 135°). Through its 4 As, Ru2 shares edges with 2 Y and 6 Ru, and corners with 14 Ru (Ru–As–Ru 99 to 142°).", "The relaxed crystal is itself among the listed phases, one from Alexandria.", "No lower state came from starting with parallel or opposed spins."]}, "run_times": {"relaxation_and_ground_state": ["The learned potential PET-MAD, first guess at the structure, which DFT may not use (11 atoms): 9 s on 4 vCPUs (AMD EPYC).", "r²SCAN single point, 10 runs (11 atoms): from 9 s (225 k-points, light settings) to 30 s (225 k-points, spin-polarised, light settings) on 4 vCPUs (AMD EPYC), summing to 3.0 min.", "r²SCAN single point, 4 runs (22 atoms, spin-polarised, light settings): from 15 s (5×5×5 k-mesh) to 76 s (180 k-points) on 16 vCPUs (AMD EPYC), summing to 3.0 min.", "r²SCAN relaxation (11 atoms, 270 k-points, 5 steps): 29 s on 4 vCPUs (AMD EPYC).", "r²SCAN single point with band energies (11 atoms, 360 k-points, bands at 128 k-points): 16 s on 16 vCPUs (AMD EPYC).", "Together these used 66 vCPU-minutes."]}}